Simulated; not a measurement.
{"formula": "MgAg2Ga", "space_group": "Fm-3m", "property": "plasma frequency and Fermi velocity", "method": {"name": "r²SCAN", "program": "The DFT code and BoltzTraP2 26.3.1", "known_error": "In our tests on 28 metals, its plasma frequencies missed the measured ones by 13% in the median and were mostly too high, most of all in the magnets Fe and FeSn, at 1.7 and 2.6 times the measured."}, "notes": ["BoltzTraP2 interpolated the bands from 104 irreducible k-points. The sums over the Fermi surface are at 300 K, without spin–orbit coupling. The plasma frequency is Drude's, unscreened. All electrons are taken to have one mean free path λ, which isn't calculated. Correlations that make electrons heavier are left out."], "structure": {"cell": {"a": 6.477}, "sites": [["Mg", "4a", 0, 0, 0], ["Ag", "8c", 0.25, 0.25, 0.25], ["Ga", "4b", 0.5, 0.5, 0.5]], "relaxed_in": "r²SCAN", "starting_structure": "a calculated one from the Open Quantum Materials Database"}, "values": {"plasma_frequency_eV": 7.83, "rms_fermi_velocity_1e5_m_per_s": 13.8, "resistivity_times_mean_free_path_1e-16_ohm_m2": 11.3}, "ground_state": {"method": "r²SCAN", "program": "dft", "energy_above_hull_meV_per_atom": 8, "magnetic_order": "none"}, "notes_on_the_results": {"notes": ["On their own k-mesh, these sums have 0.21 states per eV and atom at the Fermi level."]}, "run_times": {"this_property": ["r²SCAN single point with band energies, 3 runs (4 atoms, 9×9×9 k-mesh): from 6 s (bands at 47 k-points) to 10 s (bands at 320 k-points) on 4 vCPUs (AMD EPYC), summing to 24 s.", "BoltzTraP2, band interpolation and Boltzmann transport, 2 runs (4 atoms, 3 bands): 7 s (47 irreducible k-points) and 7 s (104 irreducible k-points) on 4 vCPUs (AMD EPYC).", "Together these used 2.5 vCPU-minutes."]}}